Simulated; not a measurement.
{"formula": "C6H2O2F4", "space_group": "P2_1/c", "property": "refractive index and optical absorption", "method": {"name": "r²SCAN+rVV10 by independent particles, moved to HSE06's gap, without excitons, local fields, phonons or spin–orbit coupling", "program": "dft", "known_error": "In our tests on three crystals of molecules or rare-gas atoms the refractive index was 6 to 9% too high, partly because their relaxed cells are denser than the measured ones."}, "notes": ["Local fields, which are strong in a molecule or a molecular ion, would lower the index most along its bonds, and can halve the birefringence, though they hardly changed a carbonate's.", "The onsets rest on HSE06's gap, which is too narrow in such crystals, and leave out excitons, which lower a real edge and so take back much of that error, or reverse it. In our two tests, that gap lay 0.3 and 0.4 eV above the measured edge of absorption.", "The remaining notes are on the crystal's structure and ground state.", "In a crystal of molecules, the gap in r²SCAN+rVV10 was typically 35 to 45% narrower than by G₀W₀ in our tests."], "structure": {"cell": {"a": 6.48, "b": 4.697, "c": 9.803, "beta": 108.09}, "sites": [["C", "4e", 0.0655, 0.1992, 0.1062], ["C", "4e", 0.1479, 0.695, 0.4814], ["C", "4e", 0.2182, 0.005, 0.0904], ["H", "4e", 0.4658, 0.1795, 0.2306], ["O", "4e", 0.4269, 0, 0.1768], ["F", "4e", 0.1275, 0.1076, 0.7117], ["F", "4e", 0.2887, 0.6141, 0.9607]], "relaxed_in": "r²SCAN+rVV10", "starting_structure": "a measured one from the Crystallography Open Database"}, "values": {"refractive_index_at_long_wavelengths": 1.68, "electronic_permittivity": 2.84, "refractive_index_at_589_nm": 1.72, "refractive_index_at_589_nm_by_polarisation": {"at 19° from c": 1.57, "along b": 1.69, "at 37° from a": 1.89}, "birefringence_at_long_wavelengths": 0.292, "birefringence_at_589_nm": 0.32, "abbe_number": 27, "onset_of_direct_absorption_at_1_per_μm_eV": 5.54, "onset_above_band_gap_eV": 1.27, "onset_of_direct_absorption_at_10_per_μm_eV": 5.58, "direct_absorption_at_589_nm_per_μm": 0, "efficiency_of_an_ideal_solar_cell_0.5_μm_thick_by_direct_absorption_percent": 0.0}, "ground_state": {"method": "r²SCAN+rVV10", "program": "dft", "energy_above_hull_meV_per_atom": 317, "magnetic_order": "none"}, "notes_on_the_results": {"notes": ["Every transition is moved up by 1.05 eV, which makes the least direct gap 4.34 eV, as in HSE06. The band gap in HSE06 is 4.27 eV, and without phonons nothing is absorbed between the two.", "The transition across r²SCAN+rVV10's least direct gap, at Γ, is forbidden or nearly so: its Kane energy 2|p|²/m is under 0.01 eV. The first transition at that point whose mean Kane energy is 1 eV or more lies 1.74 eV higher.", "Direct absorption that is under 1 per μm, but can still matter in a thick piece, begins at the least direct gap of 4.34 eV.", "Some polarisation reaches 1 per μm at 5.41 eV, and at 5.58 eV all of them do, a spread of 0.17 eV. The first polarisation lies at 42° from a and the last along b, 90° apart.", "Up to 11 eV, the mean ε₂, smoothed by 0.1 eV, has peaks of 6.8 at 5.8 eV, 9.1 at 6.3 eV and 1.1 at 10.5 eV.", "The remaining notes are on the crystal's structure and ground state.", "Its volume ends 8% smaller than in the measured structure from which it began. The calculation leaves out thermal and zero-point expansion."]}, "run_times": {"this_property": ["HSE06 single point with band energies (28 atoms, 18 k-points, bands at 8 k-points): 15 s on 16 vCPUs (AMD EPYC).", "r²SCAN+rVV10 single point with independent-particle optics (28 atoms, 60 k-points, 30-point k-mesh for the optics, 135 bands, k·p interpolation between the k-points): 16 s on 16 vCPUs (AMD EPYC).", "r²SCAN+rVV10 single point with independent-particle optics (28 atoms, 60 k-points, 1 k-point for the optics, 40 empty bands): 10 s on 16 vCPUs (AMD EPYC).", "Together these used 11 vCPU-minutes."]}}